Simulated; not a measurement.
{"formula": "Sc2Fe3Ru", "space_group": "R-3m", "property": "Mössbauer parameters", "of": {"nucleus": "99Ru"}, "method": {"name": "r²SCAN", "program": "dft", "known_error": "In our tests its isomer shifts missed 11 measured ones by 0.06 mm/s on average, of a range of 1.9."}, "notes": ["The parameters are for atoms at rest. Velocities are for the γ ray of 89.4 keV. The coupling is eQVzz, for the excited level's tabulated quadrupole moment Q of +231 mb (Stone, IAEA, INDC(NDS)-0833, 2021).", "The hyperfine field rests on the calculated magnetic order, leaves out its orbital and dipolar parts, which can be as large, and isn't given as a value. In our tests on two oxides, with parallel spins, it was 0.9 and 2.9 times the measured one.", "The isomer shift is against Ru metal, from the density at the nucleus by a straight line that is fitted to the measured shifts of 11 sites. Four of those are complex ions, which we calculated in salts of our own choice. We haven't compared this nucleus's calculated couplings with measured ones.", "The gradients are those of the magnetic state, whose order, uneven filling of the orbitals or slight distortion can give a site a gradient or an asymmetry that the structure's symmetry forbids.", "The remaining notes are on the crystal's structure and ground state.", "r²SCAN puts the magnetic metals Cr, Fe and Co too low in energy beside many of their compounds, so one that has been made can seem unstable, most of all where that element is among its competing phases.", "r²SCAN can give a metal moments that are too large, or that the real one lacks, and can choose the wrong order."], "caution": "The crystal's structure or ground state is in some doubt; see the notes after the results.", "structure": {"cell": {"a": 5.009, "c": 12.543}, "sites": [["Sc", "6c", 0, 0, 0.3748], ["Fe", "9d", 0.5, 0, 0.5], ["Ru", "3a", 0, 0, 0]], "relaxed_in": "r²SCAN", "starting_structure": "a calculated one from the Alexandria database"}, "values": {"sites": {"Ru": {"isomer_shift_mm_per_s": 0.18, "quadrupole_coupling_mm_per_s": -0.49, "Vzz_1e21_V_per_m2": -6.36, "asymmetry": 0, "Vzz_axis": "along c", "contact_hyperfine_field_T": null}}}, "ground_state": {"method": "r²SCAN", "program": "dft", "energy_above_hull_meV_per_atom": 1, "magnetic_order": "ferrimagnetic"}, "notes_on_the_results": {"notes": ["At Ru the calculation gives a contact hyperfine field of −36.3 T, counted as positive along the crystal's net spin moment.", "By Löwdin's projections, Ru's d orbitals hold 7.58 electrons, and dxy + dx²−y² − (dxz + dyz)/2 − dz² is +0.08, with z along the axis of Vzz. These counts move charge from anions to cations, so they compare only between sites with like neighbours, and to about 0.03 electron. A positive imbalance makes Vzz more positive, but uneven p orbitals, which aren't counted, often outweigh it.", "The remaining notes are on the crystal's structure and ground state.", "Learned potentials relaxed some other structures of this formula and put them higher, and DFT didn't calculate them, so one may still be lower."]}, "run_times": {"this_property": ["r²SCAN single point with electric field gradients, 2 runs (6 atoms, spin-polarised): 28 s (13×13×13 k-mesh) and 53 s (16×16×16 k-mesh) on 16 vCPUs (AMD EPYC).", "r²SCAN single point (6 atoms, 1,024 k-points, spin-polarised): 56 s on 4 vCPUs (AMD EPYC).", "Together these used 25 vCPU-minutes."]}}